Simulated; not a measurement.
{"formula": "CuSe2O5", "space_group": "C2/c", "property": "magnetic ground state among collinear orders", "method": {"name": "r²SCAN+rVV10", "program": "dft", "known_error": "On insulators without a U in our tests, it told rightly whether a magnet has a net moment or is an antiferromagnet in 124 of 135, missed measured ordered moments by 0.4 μB on average, and gave an order to 9 of 22 that really have none."}, "notes": ["The moments are spins alone, and a site's is that within a sphere whose radius is about 0.4 of its atom's shortest bond.", "A label such as O2 counts that element's sites, in the structure's order.", "Without a U, the gap in r²SCAN+rVV10 of a compound with moments on an open d shell can be several times too narrow."], "caution": "Some of these results are doubtful; see the notes after them.", "structure": {"cell": {"a": 12.25, "b": 4.916, "c": 7.764, "beta": 112.13}, "sites": [["Cu", "4a", 0, 0, 0], ["Se", "8f", 0.1417, 0.4394, 0.3323], ["O", "4e", 0, 0.6198, 0.25], ["O", "8f", 0.1261, 0.2307, 0.1549], ["O", "8f", 0.1268, 0.2298, 0.4937]], "relaxed_in": "r²SCAN+rVV10", "starting_structure": "a measured one from the Crystallography Open Database"}, "values": {"magnetic_order": "antiferromagnetic", "kind_of_order_is_decided_in_this_method": true, "net_moment_μB_per_formula_unit": 0.0, "site_moments_μB": {"Cu": [0.64, -0.64], "O2": [0.05, -0.05], "O3": [0.05, -0.05]}, "list_of_orders": [{"order": "the ground state's order (spins opposed in all of the Cu–Cu pairs at 3.89 Å, none at 4.89 Å, none at 6.38 Å and all at 6.61 Å)", "energy_meV_per_magnetic_atom": -27}, {"order": "spins opposed in all of the Cu–Cu pairs at 3.89 Å, all at 4.89 Å, half at 6.38 Å and half at 6.61 Å", "energy_meV_per_magnetic_atom": -25}, {"order": "spins opposed in all of the Cu–Cu pairs at 3.89 Å, none at 4.89 Å, all at 6.38 Å and none at 6.61 Å", "energy_meV_per_magnetic_atom": -25}, {"order": "spins opposed in half of the Cu–Cu pairs at 3.89 Å, none at 4.89 Å, half at 6.38 Å and all at 6.61 Å", "energy_meV_per_magnetic_atom": -15.1}, {"order": "parallel spins", "energy_meV_per_magnetic_atom": 0}]}, "measured": ["The measured magnetic order is antiferromagnetic, with moments nearly antiparallel along the 8.0 Å axis, at 6 K, by neutron diffraction, on a single crystal (Herak et al., arXiv:1302.0719, 2013).", "The measured ordered moment of its Cu atoms is 0.52 μB, at 6 K, by neutron diffraction, on a single crystal (Herak et al., arXiv:1302.0719, 2013).", "A real order can be non-collinear, or repeat over a longer distance than any of the few arrangements that are calculated.", "An ordered moment that is measured by neutrons includes the orbital part, and in an antiferromagnet is lowered by zero-point fluctuations of the spins, while a calculated one is the spin within a sphere."], "ground_state": {"method": "r²SCAN+rVV10", "program": "dft", "energy_above_hull_meV_per_atom": 0}, "notes_on_the_results": {"notes": ["By their coarse meshes of k-points, the list's energies can be several meV off.", "Spins are opposed in all of the Cu–Cu pairs at 3.88 Å and in none at 4.92 Å. The spins form alternating (1 0 −1) layers, 3.7 Å apart.", "This is the lowest state found from nine collinear starts. The list's distances and energies, per Cu, are from rougher runs with fewer k-points, on the structure relaxed from parallel spins. With the two compared states relaxed and with the full k-points, this state lies 27 meV per Cu below parallel spins. The list leaves out further states, from −12.9 up."]}}